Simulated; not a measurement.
{"formula": "Sr4BiSbO", "space_group": "Cmcm", "property": "band gap", "method": {"name": "HSE06, without phonons or spin–orbit coupling, but for the values that name the coupling", "program": "dft", "known_error": "In our tests on 56 compounds of Tl, Pb or Bi, HSE06 without spin–orbit coupling missed the measured gap by 0.5 eV on average, and was usually too wide."}, "notes": ["The change that spin–orbit coupling makes to the gap is from HSE06 made self-consistent with it.", "In our tests on 16 gaps under 4 eV, HSE06 with the coupling was 0.2 eV narrower than measured on average, and it can be 1 eV narrower in an ionic crystal.", "Coordinates of k are in the reciprocal axes of the conventional cell."], "values": {"band_gap_eV": 1.46, "gap_type": "indirect", "valence_top_at": "Γ", "conduction_bottom_at": "zone-boundary point k = (0, 1, 0)", "least_direct_gap_eV": 1.64, "least_direct_gap_at": "zone-boundary point k = (0, 1, 0)", "band_gap_with_spin_orbit_eV": 1.06, "least_direct_gap_with_spin_orbit_eV": 1.24}, "structure": {"cell": {"a": 7.036, "b": 17.355, "c": 7.04}, "sites": [["Sr", "4c", 0, 0.079, 0.25], ["Sr", "4c", 0, 0.4147, 0.25], ["Sr", "8d", 0.25, 0.25, 0], ["Bi", "4c", 0, 0.6101, 0.25], ["Sb", "4c", 0, 0.887, 0.25], ["O", "4c", 0, 0.2545, 0.25]], "relaxed_in": "r²SCAN+rVV10", "starting_structure": "a calculated one from the Alexandria database"}, "ground_state": {"method": "r²SCAN+rVV10", "program": "dft", "energy_above_hull_meV_per_atom": 1, "band_gap_eV": 1.24, "band_gap_with_spin_orbit_eV": 0.87, "magnetic_order": "none"}, "run_times": {"this_property": ["HSE06 single point (14 atoms, 36 k-points): 20 s on 16 vCPUs (AMD EPYC).", "HSE06 single point with band energies (14 atoms, 15 k-points, bands at 1 k-point): 16 s on 16 vCPUs (AMD EPYC).", "HSE06+SOC single point with band energies (14 atoms, 15 k-points, bands at 1 k-point): 41 s on 32 vCPUs (AMD EPYC).", "Together these used 31 vCPU-minutes."]}}